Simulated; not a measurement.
{"formula": "In6TeO12", "space_group": "R-3", "property": "point defect", "of": {"defect": "Cl on O's site", "site": ["O", "18f", 0.0221, 0.2207, 0.3962]}, "method": {"name": "HSE06 supercell at one k-point, with the atoms held where r²SCAN left them after a search in PBEsol, and corrected for its size", "program": "VASP 6.6.1, with our DFT code for the band gap and the permittivities, and pydefect 0.10.1 for the correction", "known_error": "Twenty donors' levels were 0.13 eV from measured ones on average, but the eight deeper than 0.1 eV were 0.3 off and the worst 1.2."}, "notes": ["Charges from +1 to −1 were calculated, in a supercell of 76 atoms whose images lie 9.5 Å apart. There, at one mean-value k-point, away from Γ, VASP relaxed twelve defect structures with PBEsol, and then, with r²SCAN, the best at each charge that the defect held. A relaxation stops, often at its first step in the second functional, once it is predicted to gain under 4 meV more in the first or 8 meV in the second, and that gain is counted. One that runs out of steps may have up to 50 meV left. The size correction (after Kumagai and Oba) uses a static permittivity of 14.0 to 15.0 by axis. Of two sites it is on the one that is lowest at a charge of +1, by 0.05 eV in PBEsol. Its other charges were started only there, and on another site its levels may differ.", "Only the nearest neighbours are listed, so longer bonds may be left out.", "The remaining notes are on the crystal's structure and ground state.", "The gap of an oxide of Zn, Cd, In or tetravalent Sn in r²SCAN is often half the real one."], "caution": "Some of these results are doubtful; see the notes after them.", "structure": {"cell": {"a": 9.479, "c": 9.016}, "sites": [["In", "18f", 0.0361, 0.2507, 0.6447], ["Te", "3a", 0, 0, 0], ["O", "18f", 0.0221, 0.2207, 0.3962], ["O", "18f", 0.0272, 0.1839, 0.8842]], "relaxed_in": "r²SCAN", "starting_structure": "a calculated one from the Materials Project"}, "values": {"host_band_gap_eV": 2.87, "stable_charges": [1, 0], "transition_levels": [{"charges": "+1/0", "above_valence_band_eV": 2.86, "below_conduction_band_eV": 0.01, "kind": "shallow donor"}]}, "ground_state": {"method": "r²SCAN", "program": "our DFT code", "energy_above_hull_meV_per_atom": 4, "magnetic_order": "none"}, "notes_on_the_results": {"notes": ["VASP then ran HSE06 on two of the defect's structures and on the perfect cell, with the atoms held. Those are the states that were stable in r²SCAN or might become so, and the hybrid hasn't tested any other charge. The valence-band top is the perfect cell's highest level, moved by r²SCAN's step from its k-point to the true top, and the gap of 2.9 eV is HSE06's by our DFT code. These values leave out spin–orbit coupling, which hardly changes the ground state's gap.", "As the Fermi level rises through the gap, the defect's charge goes from +1 to 0. (+1/0) is shallow: no deeper state of its electron was found, and a hydrogen-like model with a calculated band mass of 0.22 free-electron masses binds it by roughly 0.014 eV. No negative state was found to be stable in the gap.", "Counting from the valence-band top, the study from r²SCAN's energies, in the same gap, has (+1/0) shallow, about 0.014 eV from the conduction-band bottom by a hydrogen-like model.", "At a charge of +1, it has 4 In at 2.33 to 2.66 Å and 3 O at 2.74 to 2.81 Å, where O had 4 In at 2.08 to 2.25 Å and 3 O at 2.74 Å, and lies 0.3 Å off the site.", "In HSE06 some of the charge is in a band at a charge of 0, so that state is left out.", "At a charge of −1 the extra electrons spread widely from each of the search's usual starting structures that settled in PBEsol, whose conduction band lies too low. So four distorted starting structures were relaxed again at a k-point where that band lies 0.89 eV higher. The lowest structure that kept those electrons localised was relaxed in r²SCAN at the usual k-point, and kept them there too.", "These further numbers aren't settled. A state at a charge of 0 isn't counted, since some of the charge is in a band. If it is counted, then by HSE06's own states, at +1 and 0, (+1/0) lies 0.82 eV inside the conduction band. The energy of so spread an electron depends on the cell. At its one k-point, the perfect crystal's lowest empty level lies 0.98 eV above the conduction-band bottom, and the electron gains up to 0.14 eV by exchange with itself.", "A shallow level's depth isn't the hybrid's own, since the model takes its mass and permittivity from the study in r²SCAN. HSE06 often makes so wide a gap too narrow, by a few tenths of an eV or, in the widest, by over 2 eV, so levels may lie further from one edge or both than is given, and one just inside the true gap may be missed."]}, "run_times": {"this_property": ["Our DFT code, HSE06 single point with band energies (19 atoms, 54 k-points, bands at 2 k-points): 71 s on 16 vCPUs (AMD EPYC).", "Our DFT code, r²SCAN single point with band energies (19 atoms, 100 k-points, bands at 4 k-points): 13 s on 4 vCPUs (AMD EPYC).", "Our DFT code, r²SCAN DFPT Γ-point phonons, permittivity and Born charges with their ground state (19 atoms, 81 k-points, further k-points of its own for the field's response): 58 s on 16 vCPUs (AMD EPYC).", "pydefect, finite-size charge corrections, 13 runs: 2 to 3 s each on 4 vCPUs (AMD EPYC), summing to 35 s.", "Its runs, timed or not, include those on the perfect crystal, and the semilocal search for the defect's structures."]}}